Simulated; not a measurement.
{"formula": "LaPrBr5", "space_group": "P2_1/m", "property": "band gap", "method": {"name": "HSE06, without phonons or spin–orbit coupling", "program": "our DFT code", "known_error": "We have no test on such magnets, and in our tests on 44 magnetic insulators of 3d metals HSE06 missed the measured gap by 0.7 eV on average."}, "notes": ["Whether the gap is direct is judged in the zone of the magnetic cell, which is twice as large as the crystal's primitive cell and folds its bands.", "Real 4f levels can lie within the gap, and absorb light below it.", "The remaining notes are on the crystal's structure and ground state.", "Pr is calculated as trivalent, with its 4f electrons held in the core, so their moment and levels are left out. Its PAW file is pslibrary's, regenerated with an added f projector that was set by agreement with VASP.", "r²SCAN+rVV10 can choose the wrong magnetic order, or give one to a crystal that really has none."], "caution": "The crystal's structure or ground state is in some doubt; see the notes after the results.", "values": {"band_gap_eV": 0.95, "gap_type": "indirect", "least_direct_gap_eV": 1.07, "sizes_of_the_largest_moments_within_atomic_spheres_μB": {"Pr": 0.19, "La": 0.13}}, "structure": {"cell": {"a": 7.794, "b": 4.223, "c": 13.397, "beta": 88.49}, "sites": [["La", "2e", 0.0699, 0.25, 0.1637], ["Pr", "2e", 0.5744, 0.25, 0.6585], ["Br", "2e", 0.1539, 0.25, 0.9316], ["Br", "2e", 0.3083, 0.25, 0.49], ["Br", "2e", 0.6504, 0.25, 0.8787], ["Br", "2e", 0.6732, 0.25, 0.2712], ["Br", "2e", 0.9565, 0.25, 0.6731]], "relaxed_in": "r²SCAN+rVV10", "starting_structure": "a calculated one from the Alexandria database"}, "ground_state": {"method": "r²SCAN+rVV10", "program": "our DFT code", "energy_above_hull_meV_per_atom": 0, "band_gap_eV": 0.64, "magnetic_order_without_4f_moments": "antiferromagnetic", "kind_of_order_is_decided_in_this_method": false}, "notes_on_the_results": {"notes": ["The remaining notes are on the crystal's structure and ground state.", "The magnetic order is undecided, since the lowest states are too close to rank with confidence.", "The gap depends on the order: in r²SCAN+rVV10 and on the same k-points, another state, with a net moment of 1.0 μB per formula unit, has a gap that is 0.21 eV narrower."]}, "run_times": {"this_property": ["Our DFT code, HSE06 single point with band energies (28 atoms, 15 k-points, bands at 10 k-points, spin-polarised): 21 min on 32 vCPUs (Intel Xeon)."]}}